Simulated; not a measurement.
{"formula": "Sr2Ir3PtSb4", "space_group": "P-4m2", "property": "optical response and colour of a metal", "method": {"name": "r²SCAN", "program": "dft", "known_error": "In our tests on 21 metals, its reflectance near 633 nm missed the measured one by 4 percentage points in the median, but by 19 to 28 in copper, TiN and AuAl₂, and in an earlier test by 38 in VN."}, "notes": ["The spectrum is that of independent particles, without local fields or spin–orbit coupling. The free electrons' damping isn't calculated, but taken as 0.1 eV. The transitions between bands are smeared by 0.1 eV, and their lifetimes, which would smooth peaks and dips, are left out.", "A reflectance is a flat surface's at normal incidence, and the colour is that of its mirror reflection in daylight. They and ε are means over polarisations. The film is free-standing and has that mean ε, and the sunlight is AM1.5G. The sphere is far smaller than the wavelength, and a value for a range is a mean over photon energy.", "The lowest plasmon is taken as the first energy at which ε₁ rises through zero with an ε₂ under 2, or under 5 if that zero is sharp. The strongest peak of energy loss can lie far higher. Over 8 eV ε₁ often grazes zero, so the plasmon can be many eV wide, and another zero could have counted. Its energy hasn't been tested against measurement."], "values": {"unscreened_plasma_energy_of_free_electrons_eV": 4.1, "least_unscreened_plasma_energy_over_polarisations_eV": 2.32, "polarisation_of_plasmon_and_onset": "across c", "lowest_plasmon_eV": 15.26, "interband_onset_eV": null, "reflectance_percent": {"450 nm": 40, "550 nm": 43, "633 nm": 51, "650 nm": 53}, "permittivity_at_633_nm": {"ε1": -3.8, "ε2": 9.4}, "interband_ε2": {"0.5 eV": 42, "0.75 eV": 49, "1 eV": 26, "1.25 eV": 25, "1.5 eV": 19, "2 eV": 8.9, "3 eV": 7.0, "5 eV": 8.0}, "plasmonic_quality_−ε1/ε2_at_633_nm": 0.4, "colour_CIELAB": {"L*": 72, "a*": 3, "b*": 5, "C*": 6}, "sunlight_absorbed_by_an_opaque_piece_percent": 43, "daylight_through_a_10_nm_film_percent": 43, "width_of_hyperbolic_range_eV": 0.0, "absorption_of_a_small_sphere_in_water_um2_per_um3": {"400 to 700 nm": 26, "700 to 1350 nm": 6.9}, "mean_interband_ε2_from_800_to_2500_nm": 32}, "structure": {"cell": {"a": 4.661, "c": 10.35}, "sites": [["Sr", "2g", 0, 0.5, 0.2489], ["Ir", "1a", 0, 0, 0], ["Ir", "2g", 0, 0.5, 0.6194], ["Pt", "1b", 0.5, 0.5, 0], ["Sb", "1c", 0.5, 0.5, 0.5], ["Sb", "1d", 0, 0, 0.5], ["Sb", "2g", 0, 0.5, 0.8716]], "relaxed_in": "r²SCAN", "starting_structure": "a calculated one from the Alexandria database"}, "ground_state": {"method": "r²SCAN", "program": "dft", "energy_above_hull_meV_per_atom": 54, "magnetic_order": "none"}, "notes_on_the_results": {"notes": ["The free electrons' plasma energy is 4.10 eV (4.7 across c and 2.3 along c). The plasmon is given for light polarised across c, where the crystal conducts best. That polarisation's ε₁ first rises through zero at 2.08 eV, but with an ε₂ of 9.0 that is too damped to count as a plasmon. The lowest zero that is sharp, or has little loss, is the plasmon at 15.26 eV.", "Up to 8 eV, the mean ε₂ of the transitions between bands has a local peak of 9.7 at 6.0 eV. For light polarised across c, the ε₂ of the transitions between bands is already over 1 at 0.3 eV, the lowest energy that is looked at, so no onset is given. A clear window, in which it stays under 1 just above the plasmon, is looked for only where the plasmon lies under 5 eV.", "At 633 nm, by axis, ε is −1.8 + 8.9i across c and −7.7 + 10i along c. Depending on the polarisation, it reflects 45% across c and 62% along c, a contrast of 17 points.", "The absorption of a small sphere of it in water has no strong, clear peak between 0.5 and 5 eV. The sphere's plasmon needs ε₁ near −3.5 and a small ε₂.", "From 6.10 eV to 7.88 eV, ε₁ is negative for one polarisation and positive for another, and that is the widest of several such stretches. But to count as hyperbolic it has to be larger in size than ε₂ in both, and no such range is 0.05 eV wide. Within that stretch it comes nearest at 7.40 eV, where ε is −1.2 + 6.1i across c and 1.3 + 6.0i along c."]}, "run_times": {"this_property": ["r²SCAN single point with independent-particle optics (10 atoms, 294 k-points, 147-point k-mesh for the optics, 172 bands, k·p interpolation between the k-points): 2.1 min on 4 vCPUs (AMD EPYC)."]}}